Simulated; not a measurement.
{"formula": "Sn4Sb2AsSe", "space_group": "Fmm2", "property": "plasma frequency and Fermi velocity", "method": {"name": "r²SCAN+rVV10", "program": "The DFT code and BoltzTraP2 26.3.1", "known_error": "In our tests on 28 metals, its plasma frequencies missed the measured ones by 13% in the median and were mostly too high, most of all in the magnets Fe and FeSn, at 1.7 and 2.6 times the measured."}, "notes": ["BoltzTraP2 interpolated the bands from 1136 irreducible k-points. The sums over the Fermi surface are at 300 K, without spin–orbit coupling. The plasma frequency is Drude's, unscreened. All electrons are taken to have one mean free path λ, which isn't calculated. Correlations that make electrons heavier are left out."], "values": {"plasma_frequency_eV": 5.29, "rms_fermi_velocity_1e5_m_per_s": 9.17, "resistivity_times_mean_free_path_1e-16_ohm_m2": 18.2, "lowest_plasma_frequency_eV": 4.47, "highest_plasma_frequency_eV": 6.41, "resistivity_times_mean_free_path_along_best_axis_1e-16_ohm_m2": 14.4, "resistivity_times_mean_free_path_along_worst_axis_1e-16_ohm_m2": 22.2}, "structure": {"cell": {"a": 8.398, "b": 11.981, "c": 8.64}, "sites": [["Sn", "8c", 0, 0.236, 0], ["Sn", "8d", 0.25, 0, 0.2136], ["Sb", "8b", 0.25, 0.25, 0.2571], ["As", "4a", 0, 0, 0.9993], ["Se", "4a", 0, 0, 0.5049]], "relaxed_in": "r²SCAN+rVV10", "starting_structure": "a calculated one from the Alexandria database"}, "ground_state": {"method": "r²SCAN+rVV10", "program": "dft", "energy_above_hull_meV_per_atom": 36, "magnetic_order": "none"}, "notes_on_the_results": {"notes": ["The plasma frequency is 6.41 eV along b, 4.79 along a and 4.47 along c, with a root mean square of 5.29. On their own k-mesh, these sums have 0.35 states per eV and atom at the Fermi level.", "The resistivity times λ is 14.4 × 10⁻¹⁶ Ω m² along b, 19.8 along a and 22.2 along c, with a harmonic mean of 18.2."]}, "run_times": {"this_property": ["r²SCAN+rVV10 single point with band energies, 7 runs (8 atoms, 200 k-points): from 9 s (bands at 175 k-points) to 67 s (bands at 1,136 k-points) on 16 vCPUs, summing to 3.3 min.", "BoltzTraP2, band interpolation and Boltzmann transport, 4 runs (8 atoms, 5 bands): from 10 s (79 irreducible k-points) to 25 s (1,136 irreducible k-points) on 4 vCPUs, summing to 67 s.", "Together these used 57 vCPU-minutes."]}}